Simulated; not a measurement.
{"formula": "Ca2LaCu2GaO7", "space_group": "Ima2", "property": "Bader charges", "method": {"name": "r²SCAN+U (U = 3 eV on Cu), with Bader's analysis of the density", "program": "our DFT code", "known_error": "In our tests on over 100 crystals, our DFT code's and VASP's mean charges of an element differed by 0.01 e in the median, and by about 0.3 e at most, in perchlorates, where our DFT code's match a calculation with all the electrons."}, "notes": ["Sites are numbered by element in the order of the structure's list, and are given only where an element's atoms differ by 0.05 e or more.", "A Bader charge is not an oxidation state: in a salt it's usually smaller, and in an alloy it also counts how the atoms share the space.", "Our own script averages the atoms' charges, and gives any maximum of the density on a bond between two like atoms of a non-metal or metalloid to those atoms.", "The remaining notes are on the crystal's structure and ground state.", "In our tests on ten oxides and oxychlorides of divalent Cu, the gap in r²SCAN with a U missed measured ones by 0.4 eV on average, and was from 1.0 too narrow to 0.4 too wide.", "r²SCAN+U can choose the wrong magnetic order, or give one to a crystal that really has none."], "values": {"mean_charges_e": {"Ca": 1.61, "La": 2.1, "Cu": 1.1, "Ga": 1.87, "O": -1.34}, "charges_of_unlike_sites_e": {"O1": -1.4, "O2": -1.3, "O3": -1.3, "O4": -1.39}, "mean_basin_volumes_Å3": {"Ca": 12.3, "La": 17.1, "Cu": 10.0, "Ga": 9.2, "O": 13.7}}, "structure": {"cell": {"a": 22.052, "b": 5.575, "c": 5.425}, "sites": [["Ca", "8c", 0.1545, 0.0392, 0], ["La", "4a", 0, 0, 0.0233], ["Cu", "8c", 0.0831, 0.5036, 0.022], ["Ga", "4b", 0.25, 0.5724, 0.9831], ["O", "4b", 0.25, 0.6191, 0.6341], ["O", "8c", 0.0707, 0.2423, 0.268], ["O", "8c", 0.0752, 0.7423, 0.2807], ["O", "8c", 0.1798, 0.07, 0.5754]], "relaxed_in": "r²SCAN+U (U = 3 eV on Cu)", "starting_structure": "a calculated one from the Alexandria database"}, "ground_state": {"method": "r²SCAN+U", "program": "our DFT code", "energy_above_hull_meV_per_atom": 48, "magnetic_order": "antiferromagnetic"}, "notes_on_the_results": {"notes": ["The remaining notes are on the crystal's structure and ground state.", "Another structure of this formula, one from the Materials Project in space group P1, lies 8 meV per atom below the crystal."]}, "run_times": {"this_property": ["Our DFT code, r²SCAN+U single point with Bader charges (26 atoms, 147 k-points, spin-polarised): 1.7 min on 16 vCPUs (AMD EPYC)."]}}